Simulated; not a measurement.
{"formula": "Y3Mg3Pd2Zn", "space_group": "P-62m", "property": "orbital make-up of the electronic states", "method": {"name": "r²SCAN, with Löwdin's projections of the states", "program": "our DFT code", "known_error": "In our tests on 61 crystals, our DFT code and VASP agreed within 0.05 eV on a centre and 1 point on a share nine times in ten, but another choice of orbitals often changes a share by 10 to 60% of itself, and typically moves a centre by 0.1 eV, or by 0.3 for an early metal's d and 0.7 for a metal's p."}, "notes": ["Our DFT code projects the states on free atoms' orbitals, made orthogonal by Löwdin's method, and our own script averages over energy, so counts and shares are approximate.", "A shell's centre is the mean energy of the middle 80% of its filled states, over all its element's atoms, and its marks are the means around their 10% and 90% points. Its count includes its share of the bonds, so a formally empty shell has one too.", "In our tests against measurement (in arXiv:1505.05245 and arXiv:2007.11150), r²SCAN put the d states of Zn and Cd 1.6 to 3.2 eV too high.", "Energies are from the Fermi level, and states are counted down to −12 eV, or −17 for Y 4d and Zn 3d. A shell may have gaps between its marks, so its centre is a mean and needn't be a level. Weight in a distant band can pull a mark far out, and the centre too.", "Densities of states are of both spins, and are converged to about 5%, except beside narrow peaks and in dips. Those at the Fermi level are averaged over about 0.1 eV, so beside a steep edge they take in its tail.", "The d shell of Y is wide enough to take in part of the neighbours' states, so its weight in the filled states and at the Fermi level can be too high."], "caution": "Some of these results are doubtful; see the notes after them.", "structure": {"cell": {"a": 7.502, "c": 4.042}, "sites": [["Y", "3f", 0.4164, 0, 0], ["Mg", "3g", 0.754, 0, 0.5], ["Pd", "2d", "1/3", "2/3", 0.5], ["Zn", "1a", 0, 0, 0]], "relaxed_in": "r²SCAN", "starting_structure": "a calculated one from the Open Quantum Materials Database"}, "values": {"filled_shells": {"Y 4d": {"electrons_per_atom": 2.2, "centre_eV": -1.84, "lower_mark_eV": -4.0, "upper_mark_eV": -0.2}, "Pd 4d": {"electrons_per_atom": 9.4, "centre_eV": -3.36, "lower_mark_eV": -3.8, "upper_mark_eV": -2.7}, "Zn 3d": {"electrons_per_atom": 10.0, "centre_eV": -7.54, "lower_mark_eV": -7.6, "upper_mark_eV": -7.5}}, "states_at_the_fermi_level_per_eV_per_atom": 0.77, "mean_states_per_eV_per_atom_in_ranges_from_the_fermi_level": {"−1.5 to 0 eV": 0.47, "−0.3 to 0 eV": 0.76, "0 to 0.3 eV": 0.69, "0 to 1.5 eV": 0.66}, "shares_at_the_fermi_level_percent": {"Y 4d": 52, "Pd 4d": 4, "the rest": 44}, "states_at_the_fermi_level_per_eV_per_atom_of_its_element": {"Y 4d": 1.21, "Pd 4d": 0.14, "Zn 3d": 0.009}}, "ground_state": {"method": "r²SCAN", "program": "our DFT code", "energy_above_hull_meV_per_atom": 15, "magnetic_order": "none"}, "notes_on_the_results": {"notes": ["Within 1.5 eV of the Fermi level the density of states, per eV and atom and averaged over about 0.1 eV, is highest (1.01) at +1.40 eV. Within 1.5 eV of the Fermi level it is lowest (0.19) at −1.25 eV.", "The rest of the states lies in shells that aren't named, such as most elements' outer s, or in no orbital, as between the atoms. At the Fermi level it is so large that the named shells are a poor description. Most metals' empty p shells aren't projected on, so their neighbours' counts and shares take in part of that weight."]}, "run_times": {"this_property": ["Our DFT code, r²SCAN single point with density of states (9 atoms, 324 k-points, 1,600-point k-mesh for the density of states): 22 s on 16 vCPUs (AMD EPYC)."]}}